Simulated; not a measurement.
{"formula": "Bi2(SO4)3", "space_group": "R-3", "property": "orbital make-up of the electronic states", "method": {"name": "r²SCAN, with Löwdin's projections of the states", "program": "our DFT code", "known_error": "In our tests on 61 crystals, our DFT code and VASP agreed within 0.05 eV on a centre and 1 point on a share nine times in ten, but another choice of orbitals often changes a share by 10 to 60% of itself, and typically moves a centre by 0.1 eV, or by 0.3 for an early metal's d and 0.7 for a metal's p."}, "notes": ["Our DFT code projects the states on free atoms' orbitals, made orthogonal by Löwdin's method, and our own script averages over energy, so counts and shares are approximate.", "A shell's centre is the mean energy of the middle 80% of its filled states, over all its element's atoms, and its marks are the means around their 10% and 90% points. Its count includes its share of the bonds, so a formally empty shell has one too.", "What a shell has below the lowest energy that is counted, as in the 2s bands of N, O and F, is left out, so its count can be short.", "Energies are from the valence-band top, and states are counted down to −12 eV, or −17 for Bi 6s. A shell may have gaps between its marks, so its centre is a mean and needn't be a level. Weight in a distant band can pull a mark far out, and the centre too.", "The shares of the highest filled and the lowest empty state are means over any states that are degenerate with them. Those within 0.3 eV can differ, since a flatter band nearby can outweigh that state.", "The rest of the states lies in shells that aren't named, such as most elements' outer s, or in no orbital, as between the atoms.", "These states are calculated without spin–orbit coupling, which would split Bi 6p.", "The remaining notes are on the crystal's structure and ground state.", "With spin–orbit coupling a gap in r²SCAN is usually too narrow, so it needn't be nearer the real one than the gap without."], "values": {"filled_shells": {"Bi 6s": {"electrons_per_atom": 1.9, "centre_eV": -7.85, "lower_mark_eV": -11.2, "upper_mark_eV": -1.0}, "Bi 6p": {"electrons_per_atom": 1.1, "centre_eV": -5.49, "lower_mark_eV": -9.0, "upper_mark_eV": -1.6}, "S 3p": {"electrons_per_atom": 1.2, "centre_eV": -6.1, "lower_mark_eV": -7.4, "upper_mark_eV": -3.4}, "O 2p": {"electrons_per_atom": 4.9, "centre_eV": -2.92, "lower_mark_eV": -7.3, "upper_mark_eV": -0.5}}, "shares_within_0.3_eV_of_the_valence_band_top_percent": {"O 2p": 88, "Bi 6s": 9, "Bi 6p": 1, "the rest": 2}, "shares_within_0.3_eV_of_the_conduction_band_bottom_percent": {"Bi 6p": 68, "O 2p": 10, "S 3p": 3, "the rest": 19}, "shares_of_the_highest_filled_state_percent": {"O 2p": 89, "Bi 6s": 9, "the rest": 2}, "shares_of_the_lowest_empty_state_percent": {"Bi 6p": 70, "O 2p": 9, "S 3p": 5, "the rest": 16}}, "structure": {"cell": {"a": 9.114, "c": 24.011}, "sites": [["Bi", "6c", 0, 0, 0.1417], ["Bi", "6c", 0, 0, 0.3501], ["S", "18f", 0.0068, 0.2849, 0.7489], ["O", "18f", 0.006, 0.787, 0.1949], ["O", "18f", 0.0263, 0.2213, 0.0848], ["O", "18f", 0.0662, 0.4971, 0.0619], ["O", "18f", 0.091, 0.2215, 0.7105]], "relaxed_in": "r²SCAN", "starting_structure": "a calculated one from the Alexandria database"}, "ground_state": {"method": "r²SCAN", "program": "our DFT code", "energy_above_hull_meV_per_atom": 25, "magnetic_order": "none"}, "notes_on_the_results": {"notes": ["The remaining notes are on the crystal's structure and ground state.", "The crystal lies 25 meV per atom above another structure of this formula, one from the Materials Project in space group C2/c.", "Without spin–orbit coupling, a wide gap in r²SCAN of an oxide of Bi is typically within about 10% of the measured edge of absorption."]}, "run_times": {"this_property": ["Our DFT code, r²SCAN single point with density of states (34 atoms, 4×4×4 k-mesh, 8×8×8 k-mesh for the density of states): 52 s on 16 vCPUs (AMD EPYC)."]}}